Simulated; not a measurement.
{"formula": "Ba2YCu3O7", "space_group": "Pmmm", "property": "a calculation that gave no result", "of": "relaxed structure and ground state", "method": {"name": "B3LYP", "program": "dft", "in_general": "The crystal is relaxed with density functional theory in a plane-wave PAW code, using B3LYP, a hybrid functional that was fitted to molecules, with a fifth of exact exchange, with spin. DFT starts from a learned potential's guess (PET-MAD or PET-OMat) where that lies near the starting structure, and from the starting structure too where the guess goes far. A few collinear magnetic orders are tried wherever a moment survives, and the relaxation keeps the starting symmetry unless such an order lowers it. All this is at 0 K, for perfectly ordered crystals, without zero-point energy, spin–orbit coupling, a Hubbard U or long-range dispersion forces. Here r²SCAN relaxes each crystal first and searches its magnetic orders. B3LYP then relaxes it again on a coarser k-mesh, and its energy is corrected to the usual mesh by the change that r²SCAN shows between the two. In HSE06, where we tested it, that leaves an error of about 2 meV per atom in an insulator, and up to 20 in a metal. Where both functionals give a crystal no moments and a gap of over 0.15 eV, and r²SCAN shows that the coarser mesh displaces its structure, that is corrected in the same way."}, "notes": ["Its times may leave out other runs that it had begun."], "structure": {"relaxed_in": null, "starting_structure": "a measured one from the Crystallography Open Database", "before_relaxation": {"space_group": "Pmmm", "cell": {"a": 3.814, "b": 3.881, "c": 11.639}, "sites": [["Ba", "2q", 0, 0, 0.3173], ["Y", "1a", 0, 0, 0], ["Cu", "1h", 0.5, 0.5, 0.5], ["Cu", "2t", 0.5, 0.5, 0.1455], ["O", "1d", 0.5, 0, 0.5], ["O", "2r", 0, 0.5, 0.1225], ["O", "2s", 0.5, 0, 0.123], ["O", "2t", 0.5, 0.5, 0.3412]]}}, "notes_on_the_results": {"notes": ["It was stopped before it finished."]}, "run_times": {"this_calculation": ["r²SCAN single point, 8 runs (13 atoms): from 13 s (120 k-points, light settings) to 40 s (120 k-points, spin-polarised, light settings) on 4 vCPUs, summing to 3.2 min.", "r²SCAN single point, 10 runs (spin-polarised): from 8 s (26 atoms, 64 k-points, light settings) to 1.7 min (13 atoms, 486 k-points) on 16 vCPUs, summing to 4.6 min.", "r²SCAN relaxation, 3 runs (5 steps): from 21 s (13 atoms, 486 k-points) to 38 s (13 atoms, 240 k-points, spin-polarised) on 16 vCPUs, summing to 80 s.", "r²SCAN+U single point, 10 runs: from 13 s (13 atoms, 120 k-points, spin-polarised, light settings) to 34 s (26 atoms, 25 k-points, spin-polarised, light settings) on 4 vCPUs, summing to 4.1 min.", "r²SCAN+U single point, 16 runs (spin-polarised): from 9 s (26 atoms, 60 k-points, light settings) to 44 s (26 atoms, 243 k-points) on 16 vCPUs, summing to 5.0 min.", "r²SCAN+U search for the lowest filling of the orbitals, 2 runs (spin-polarised, light settings): 15 s (26 atoms, 9 k-points) and 2.6 min (13 atoms, 18 k-points) on 4 vCPUs (Intel Xeon).", "B3LYP single point, 4 runs (26 atoms, 64 k-points, spin-polarised): 12 to 53 min each on 32 vCPUs, summing to 91 min.", "B3LYP single point, 2 runs (13 atoms, 128 k-points): 1.9 to 2.1 min each on 16 vCPUs (AMD EPYC).", "PBEsol+U single point (26 atoms, 9 k-points, spin-polarised): 26 s on 4 vCPUs (Intel Xeon).", "PBEsol+U search for the lowest filling of the orbitals, 2 runs (26 atoms, 9 k-points, spin-polarised, light settings): 58 s to 2.7 min each on 4 vCPUs (Intel Xeon).", "PBEsol+U single point, 3 runs (26 atoms, 9 k-points, spin-polarised): 26 to 30 s each on 4 vCPUs (Intel Xeon), summing to 85 s.", "B3LYP relaxation, unfinished, 2 runs (26 atoms, 64 k-points, spin-polarised): 10 h each on 32 vCPUs.", "Together these used 694 vCPU-hours."]}}